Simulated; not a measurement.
{"step": "CO* → C* + O*", "covered_by": "Si*, 14 in the cell, or 14.4 a nm²", "face": "CsCl-type RuSi(110)", "about": "Part of a network of reactions for the thermal atomic layer deposition of RuSi on itself. The slab was cut from the crystal at rev-vdW-DF2's lattice (a = 2.931 Å), and is 6.3 Å thick, with its lowest 50% of atoms held and Ru and Si outermost. In rev-vdW-DF2 it had the lowest surface energy of 8 endings of 5 low-index faces that aren't polar, each in its smallest cell, at chemical potentials midway between those of the film's equilibria with its two neighbouring solids. In rev-vdW-DF2's tests of this slab with Cl, CO and an adatom, a finer k-mesh than the energies' moved an energy of adsorption by up to 0.03 eV (1.5%), a wider cell (where the site was the same) by 0.02 eV (1.1%), and more held layers by 0.04 eV (2.2%), where the percentages are of those energies' mean size. The film is taken to be this form of the crystal, though it may grow in another, or be amorphous.", "method": "Plane-wave PAW DFT in our DFT code. rev-vdW-DF2 made the structures and vibrations, from starts that learned potentials proposed, and r²SCAN+rVV10, optB88-vdW and RPBE are single points on those structures. optB88-vdW is close kin to rev-vdW-DF2, so their agreement shows little. RPBE has no dispersion, so it binds large fragments too weakly, to the slab and to each other. A star marks what is adsorbed. Energies are electronic, with no zero-point energy unless they say so. PET-MAD ran with D3 dispersion. The slab is Ru32Si32, with its lowest 32 atoms held, in a cell of 0.97 nm² by 25 Å, with a dipole correction. Its k-mesh is 2×2 shifted for structures and 3×3 for energies, which are extrapolated from a Gaussian smearing of 0.2 eV. Each energy had a search for lower electronic states. rev-vdW-DF2's also tested for a magnet, and the other methods have spin only where it found one. In a bond or a structure the slab's atoms are marked (s) and the layer's (l), and z is from the slab's highest atom under the layer alone. Atoms count as bonded within 1.22 times the sum of their covalent radii plus 0.1 Å, and hollows of different stacking aren't told apart. Wavenumbers are with the slab held still, so by the reduced mass the stretch of a bond to one of its atoms is too low, by up to about half where that atom is much the lighter. The layer is held still too, so the stretch of a heavy atom's bond to one of its light atoms can be several times too low. The layer serves as the surface. Its atoms stay near their places in the lowest arrangement found in which all touch the slab, and none of the slab's moves by over about 1.8 Å. Each energy is taken against that layer alone. Whatever the equation names is added to the whole layer. Whether such a layer would form, or last at a process's temperature, isn't tested here. Each reactant and product is at its lowest found, in a cell of its own with the whole layer.", "the_layer_alone_in_rev-vdW-DF2": {"copies_by_their_bonds": {"Si to 1 Ru and 1 Si": 10, "Si to 2 Ru and 1 Si": 4}, "contacts_of_bonding_length_between_copies": {"Si–Si": 22}}, "search": "The learned potential PET-MAD began 18 scans and 40 guesses with the bonds half made, and refined the lowest. DFT tried 1 of its lowest paths, and a lower one may exist. Moves between sites are taken to be faster than the step.", "known_errors": ["Against 15 barriers of small molecules on Ru, Rh, Ir and NiAl, derived from measurements (three are those of functionals that match molecular beams, one of them RPBE), the mean absolute error was 0.41 eV (46% of the mean size) in rev-vdW-DF2, 0.50 (55%) in r²SCAN+rVV10, 0.35 (39%) in optB88-vdW and 0.16 (18%) in RPBE. On average rev-vdW-DF2 put the 7 from the gas 0.56 eV (77%) too low, the 5 splittings on the surface 0.29 eV (31%) too low and the 3 recombinations 0.28 eV (22%) too high. In rev-vdW-DF2, 29 differences between them of over 0.2 eV (0.87 on average) were 58% off, and 86% had the right sign. So rev-vdW-DF2 missed our pass mark (0.2 eV and 25%, with differences under 50% off and 85% right in sign). RPBE met it. Trends between faces are barely tested. No measured case had a halogen, a precursor or a large ligand, or was on Mo or a silicide.", "That check is of clean faces. Among spectators only two values were checked, water's binding among O on Ru and CO's barrier to burning among O on Rh (with 0.44 of a layer, against the measured 0.5), and the mean absolute error was 0.18 eV (20% of the mean size) in rev-vdW-DF2, 0.33 (37%) in r²SCAN+rVV10, 0.18 (21%) in optB88-vdW and 0.27 (30%) in RPBE. These are too few for a pass.", "A lower arrangement may exist. A fragment that is no step's reactant has seldom had such a start.", "Of 161 random states and tops on covered faces, a search twice as long from another seed found one lower by over 0.1 eV for 29 (18%), by 1.12 eV at most, and only a higher one for 25. It found one for 1 of the 2 that had none.", "In 14 random cases with no spin in the narrower cells, VASP's r²SCAN+rVV10 gave the saddles' heights over their two ends within 0.008 eV of this program's on average (1.0% of their mean size), and 0.04 eV at worst."], "outcome": "The top is a saddle that was converged on DFT's forces, with a negative curvature along its mode. DFT relaxations from its two sides gave the structures before and after it. Those could stop at 0.05 eV/Å, so either may be a shelf and no true minimum.", "top_above_the_reactants_eV": {"covered": {"rev-vdW-DF2": 1.1, "r²SCAN+rVV10": 1.11, "optB88-vdW": 1.04, "RPBE": 1.14, "range": "0.10 eV, 9% of their mean size (0.07 eV without RPBE)"}, "clean": {"rev-vdW-DF2": 2.82, "r²SCAN+rVV10": 2.87, "optB88-vdW": 2.78, "RPBE": 3.33}}, "top_above_the_free_molecule_eV": {"covered": {"rev-vdW-DF2": 0.55, "r²SCAN+rVV10": 0.52, "optB88-vdW": 0.42, "RPBE": 1.08, "range": "0.66 eV, 103% of their mean size (0.13 eV without RPBE)", "signs": "agree"}, "clean": {"rev-vdW-DF2": 1.05, "r²SCAN+rVV10": 0.99, "optB88-vdW": 1.06, "RPBE": 1.93}}, "top_above_the_products_eV": {"covered": {"rev-vdW-DF2": 3.17, "r²SCAN+rVV10": 3.4, "optB88-vdW": 3.31, "RPBE": 2.85, "range": "0.55 eV, 17% of their mean size (0.23 eV without RPBE)"}, "clean": {"rev-vdW-DF2": 1.85, "r²SCAN+rVV10": 2.07, "optB88-vdW": 1.83, "RPBE": 1.66}}, "reaction_energy_eV": {"covered": {"rev-vdW-DF2": -2.07, "r²SCAN+rVV10": -2.29, "optB88-vdW": -2.27, "RPBE": -1.71, "range": "0.58 eV, 28% of their mean size (0.22 eV without RPBE)", "signs": "agree"}, "clean": {"rev-vdW-DF2": 0.97, "r²SCAN+rVV10": 0.8, "optB88-vdW": 0.95, "RPBE": 1.68}}, "rise_of_the_top_from_the_clean_face_eV": {"rev-vdW-DF2": -0.5, "r²SCAN+rVV10": -0.48, "optB88-vdW": -0.64, "RPBE": -0.85, "range": "0.37 eV, 60% of their mean size (0.16 eV without RPBE)", "signs": "agree"}, "rates": {"about": "By transition-state theory, at kT/h over the highest in free energy of the top and the two sides, with no tunnelling, diffusion or count of equivalent paths. Where two fragments meet, a constant is per site, and is to be multiplied by both coverages. The adsorbate's atoms vibrate harmonically on a rigid slab, with imaginary modes and those under 50 cm⁻¹ raised to that, which understates the entropy of what is loosely bound. They leave out the layer's own vibrations and the entropy of its arrangements.", "°C": [200, 300, 400], "forward": {"rev-vdW-DF2_zero_point_change_to_the_top_eV": -0.04, "rev-vdW-DF2_prefactor_over_the_top_at_300_°C_per_s": "2.7e+12", "log10_rate_constant_per_s": {"rev-vdW-DF2": [1.1, 3.1, 4.5], "r²SCAN+rVV10": [1.0, 3.0, 4.4], "optB88-vdW": [1.7, 3.6, 4.9], "RPBE": [0.7, 2.8, 4.2], "range": [1.0, 0.8, 0.7], "range_without_RPBE": [0.7, 0.6, 0.5]}}, "backward": {"rev-vdW-DF2_zero_point_change_to_the_top_eV": -0.04, "rev-vdW-DF2_prefactor_over_the_top_at_300_°C_per_s": "1.5e+13", "log10_rate_constant_per_s": {"rev-vdW-DF2": [-20.2, -14.4, -10.2], "r²SCAN+rVV10": [-22.7, -16.4, -12.0], "optB88-vdW": [-21.8, -15.6, -11.3], "RPBE": [-16.8, -11.6, -7.8], "range": [5.9, 4.8, 4.2], "range_without_RPBE": [2.5, 2.0, 1.8]}}, "from_the_gas": {"about": "Of an ideal gas that is trapped at every collision, and then either leaves or takes this step, on 15 sites a nm².", "collisions_per_site_and_s_at_10_Pa": [15000.0, 14000.0, 13000.0], "log10_chance_per_collision": {"rev-vdW-DF2": [-10.0, -8.9, -8.1], "r²SCAN+rVV10": [-9.6, -8.6, -7.8], "optB88-vdW": [-8.6, -7.8, -7.1], "RPBE": [-15.7, -13.6, -12.1], "range": [7.1, 5.8, 5.0], "range_without_RPBE": [1.4, 1.1, 1.0]}}}, "in_rev-vdW-DF2": {"apart": {"CO*": "C to 2 Si", "C*": "C to 4 Si", "O*": "O to 2 Si"}, "along_the_path": {"before": {"eV_against_the_top_on_the_structures_mesh": -0.64, "parting_C1–O2_Å": 1.45, "bonded": "C to 3 Si; O to 1 Si"}, "top": {"eV_against_the_top_on_the_structures_mesh": 0.0, "parting_C1–O2_Å": 2.14, "bonded": "C to 3 Si; O to 1 Si"}, "after": {"eV_against_the_top_on_the_structures_mesh": -1.85, "parting_C1–O2_Å": 3.04, "bonded": "C to 4 Si; O to 1 Si"}}, "at_the_top": {"bonds_to_the_slab_Å": {"C1–Si(l)": [1.84, 1.85, 1.85], "O2–Si(l)": [1.6]}, "bader_charge_e": -3.11, "bader_charges_e": {"C1": -1.91, "O2": -1.2}, "work_function_eV": {"the_layer_alone": 4.31, "with_it": 5.11}, "wavenumbers_cm-1": "222i 151 239 704 727 789", "structure_Å": "C1 0.00 0.00 2.74; O2 0.95 -0.67 4.53; Si(l) 0.12 1.79 2.28; Si(l) 1.48 -1.05 3.07; Si(l) -1.65 -0.71 2.28"}}, "doubts": ["Some of these results are doubtful; see the notes after them."], "notes_on_the_results": {"doubts": ["In rev-vdW-DF2 1 of 5 starts of CO* didn't stay as they were. The lowest of those moved an atom of the surface by 1.6 Å, 0.15 eV above the given state.", "C* moves distant atoms of the slab or the layer by up to 0.89 Å, so its energy may include a change of the face itself.", "The top moves distant atoms of the slab or the layer by up to 0.61 Å, so its energy may include a change of the face itself."]}, "run_times": ["a search for a fragment's layers with the learned potential PET-MAD (84 atoms): 1,604 s on 16 vCPUs (AMD EPYC).", "anneals by molecular dynamics, and relaxations with a learned potential, and not DFT (78 atoms): 102 s on one shared H100.", "relaxations with a learned potential, and not DFT (78 atoms): 2 s on one shared H100.", "rev-vdW-DF2 relaxation of a slab in our DFT code, 5 runs (78 atoms): 53 to 217 s each on 16 vCPUs (AMD EPYC, Intel Xeon).", "rev-vdW-DF2 single point on a slab in our DFT code, with a search for lower electronic states, 4 runs (78 to 80 atoms): 32 to 235 s each on 16 vCPUs (AMD EPYC, Intel Xeon).", "a search for a fragment's poses with the learned potential PET-MAD (80 atoms): 151 s on 16 vCPUs (Intel Xeon).", "a search for a step's saddles with the learned potential PET-MAD (80 atoms): 1,076 s on 16 vCPUs (AMD EPYC).", "rev-vdW-DF2 search for a saddle and its ends in our DFT code, with the learned potential PET-MAD choosing the steps (80 atoms): 574 s on 16 vCPUs (AMD EPYC).", "r²SCAN+rVV10 single point on a slab in our DFT code, with a search for lower electronic states, 2 runs (78 to 80 atoms): 114 to 215 s each on 16 vCPUs (AMD EPYC, Intel Xeon).", "optB88-vdW single point on a slab in our DFT code, with a search for lower electronic states, 2 runs (78 to 80 atoms): 37 to 39 s each on 16 vCPUs (AMD EPYC).", "RPBE single point on a slab in our DFT code, with a search for lower electronic states, 2 runs (78 to 80 atoms): 26 to 30 s each on 16 vCPUs (AMD EPYC).", "rev-vdW-DF2 force constants of an adsorbate by finite differences in our DFT code (80 atoms): 317 s on 16 vCPUs (Intel Xeon)."]}